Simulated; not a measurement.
{"formula": "Ni2Pd13", "space_group": "P-1", "property": "Bader charges", "method": {"name": "r²SCAN, with Bader's analysis of the density", "program": "our DFT code", "known_error": "In our tests on over 100 crystals, our DFT code's and VASP's mean charges of an element differed by 0.01 e in the median, and by about 0.3 e at most, in perchlorates, where our DFT code's match a calculation with all the electrons."}, "notes": ["Sites are numbered by element in the order of the structure's list, and are given only where an element's atoms differ by 0.05 e or more.", "A Bader charge is not an oxidation state: in a salt it's usually smaller, and in an alloy it also counts how the atoms share the space.", "Our own script averages the atoms' charges, and gives any maximum of the density on a bond between two like atoms of a non-metal or metalloid to those atoms.", "Electrons between the atoms, as in an electride, count as an atom's unless the density has a maximum there.", "The remaining notes are on the crystal's structure and ground state.", "r²SCAN can give a metal moments that are too large, or that the real one lacks, and can choose the wrong order."], "values": {"mean_charges_e": {"Ni": 0.43, "Pd": -0.07}, "charges_of_unlike_sites_e": {"Pd1": -0.07, "Pd2": -0.08, "Pd3": -0.04, "Pd4": -0.08, "Pd5": -0.02, "Pd6": -0.11, "Pd7": -0.07}, "mean_basin_volumes_Å3": {"Ni": 11.2, "Pd": 15.0}}, "structure": {"cell": {"a": 4.743, "b": 6.704, "c": 7.263, "alpha": 71.64, "beta": 84.21, "gamma": 89.49}, "sites": [["Ni", "2i", 0.0674, 0.1341, 0.6001], ["Pd", "1a", 0, 0, 0], ["Pd", "2i", 0.1373, 0.2579, 0.2095], ["Pd", "2i", 0.1977, 0.4002, 0.7994], ["Pd", "2i", 0.2632, 0.533, 0.4018], ["Pd", "2i", 0.3337, 0.6673, 0.999], ["Pd", "2i", 0.3828, 0.8089, 0.5944], ["Pd", "2i", 0.473, 0.9304, 0.2042]], "relaxed_in": "r²SCAN", "starting_structure": "a calculated one from the Alexandria database"}, "ground_state": {"method": "r²SCAN", "program": "our DFT code", "energy_above_hull_meV_per_atom": 12, "magnetic_order": "ferromagnetic"}, "run_times": {"this_property": ["Our DFT code, r²SCAN single point with Bader charges (15 atoms, 432 k-points, spin-polarised): 4.2 min on 16 vCPUs (Intel Xeon)."]}}